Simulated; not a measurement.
{"formula": "C14H8Mn2MoN12", "space_group": "P-1", "property": "electric field gradients and quadrupole couplings", "method": {"name": "r²SCAN+rVV10", "program": "dft", "known_error": "In our tests on 74 crystals, none a known magnet or with a U, 83 quadrupole couplings lay typically 10% from the measured ones, but small ones can be far off, and in four salts with nearly degenerate d orbitals Fe's Mössbauer splittings were mostly 1.6 to 3 times too large."}, "notes": ["The gradients are for atoms at rest. Vzz is the tensor's principal value of largest size. A coupling is the size of eQVzz/h, for the isotope's tabulated quadrupole moment Q (Stone, IAEA, INDC(NDS)-0833, 2021). A site's number counts its element's sites in the structure's order.", "The gradients are those of the magnetic state, whose order, uneven filling of the orbitals or slight distortion can give a site a gradient or an asymmetry that the structure's symmetry forbids. Where it makes a site's atoms differ, the largest is given. An NQR line leaves out the hyperfine field of that order, which would split it.", "Our tests had no ²H, and no ¹⁴N in a molecule. Where water or a CH₃, NH₃ or NH₄ group turns, a measured coupling is an average, and can be far smaller.", "The remaining notes are on the crystal's structure and ground state.", "Without a U, the gap in r²SCAN+rVV10 of a compound with moments on an open d shell can be several times too narrow.", "r²SCAN+rVV10 can choose the wrong magnetic order, or give one to a crystal that really has none."], "caution": "Some of these results are doubtful; see the notes after them.", "values": {"sites": {"Mn1": {"Vzz_1e21_V_per_m2": -4.14, "asymmetry": 0.44, "Vzz_axis": "at 17° to its shortest bond (to N)", "isotope": "55Mn", "quadrupole_coupling_size_MHz": 33.0, "highest_NQR_line_MHz": 9.56}, "Mn2": {"Vzz_1e21_V_per_m2": 2.75, "asymmetry": 0.39, "Vzz_axis": "towards a neighbouring N", "isotope": "55Mn", "quadrupole_coupling_size_MHz": 22.0, "highest_NQR_line_MHz": 6.4}, "Mo": {"Vzz_1e21_V_per_m2": 11.5, "asymmetry": 0.69, "isotope": "95Mo", "quadrupole_coupling_size_MHz": 6.11, "highest_NQR_line_MHz": 1.7}, "C1": {"Vzz_1e21_V_per_m2": -2.12, "asymmetry": 0.03}, "C2": {"Vzz_1e21_V_per_m2": -1.96, "asymmetry": 0.08}, "C3": {"Vzz_1e21_V_per_m2": -2.62, "asymmetry": 0.14}, "C4": {"Vzz_1e21_V_per_m2": -2.1, "asymmetry": 0.13}, "C5": {"Vzz_1e21_V_per_m2": -2.45, "asymmetry": 0.51}, "C6": {"Vzz_1e21_V_per_m2": -1.95, "asymmetry": 0.18}, "C7": {"Vzz_1e21_V_per_m2": -5.81, "asymmetry": 0.02}, "C8": {"Vzz_1e21_V_per_m2": -5.59, "asymmetry": 0.06}, "C9": {"Vzz_1e21_V_per_m2": -5.23, "asymmetry": 0.06}, "C10": {"Vzz_1e21_V_per_m2": -5.2, "asymmetry": 0.03}, "C11": {"Vzz_1e21_V_per_m2": -5.53, "asymmetry": 0.1}, "C12": {"Vzz_1e21_V_per_m2": -5.59, "asymmetry": 0.05}, "C13": {"Vzz_1e21_V_per_m2": -5.72, "asymmetry": 0.11}, "C14": {"Vzz_1e21_V_per_m2": -5.59, "asymmetry": 0.1}, "N1": {"Vzz_1e21_V_per_m2": -4.91, "asymmetry": 0.62, "isotope": "14N", "quadrupole_coupling_size_MHz": 2.42, "highest_NQR_line_MHz": 2.19}, "N2": {"Vzz_1e21_V_per_m2": -3.05, "asymmetry": 0.98, "isotope": "14N", "quadrupole_coupling_size_MHz": 1.51, "highest_NQR_line_MHz": 1.5}, "N3": {"Vzz_1e21_V_per_m2": -4.55, "asymmetry": 0.13, "isotope": "14N", "quadrupole_coupling_size_MHz": 2.25, "highest_NQR_line_MHz": 1.76}, "N4": {"Vzz_1e21_V_per_m2": -5.35, "asymmetry": 0.14, "isotope": "14N", "quadrupole_coupling_size_MHz": 2.65, "highest_NQR_line_MHz": 2.08}, "N5": {"Vzz_1e21_V_per_m2": -5.44, "asymmetry": 0.41, "isotope": "14N", "quadrupole_coupling_size_MHz": 2.69, "highest_NQR_line_MHz": 2.3}, "N6": {"Vzz_1e21_V_per_m2": -5.28, "asymmetry": 0.24, "isotope": "14N", "quadrupole_coupling_size_MHz": 2.61, "highest_NQR_line_MHz": 2.12}, "N7": {"Vzz_1e21_V_per_m2": -7.1, "asymmetry": 0.07, "isotope": "14N", "quadrupole_coupling_size_MHz": 3.51, "highest_NQR_line_MHz": 2.7}, "N8": {"Vzz_1e21_V_per_m2": -4.69, "asymmetry": 0.22, "isotope": "14N", "quadrupole_coupling_size_MHz": 2.32, "highest_NQR_line_MHz": 1.86}, "N9": {"Vzz_1e21_V_per_m2": -5.93, "asymmetry": 0.11, "isotope": "14N", "quadrupole_coupling_size_MHz": 2.93, "highest_NQR_line_MHz": 2.28}, "N10": {"Vzz_1e21_V_per_m2": -5.92, "asymmetry": 0.25, "isotope": "14N", "quadrupole_coupling_size_MHz": 2.93, "highest_NQR_line_MHz": 2.38}, "N11": {"Vzz_1e21_V_per_m2": -5.39, "asymmetry": 0.22, "isotope": "14N", "quadrupole_coupling_size_MHz": 2.67, "highest_NQR_line_MHz": 2.15}, "N12": {"Vzz_1e21_V_per_m2": -5.66, "asymmetry": 0.24, "isotope": "14N", "quadrupole_coupling_size_MHz": 2.8, "highest_NQR_line_MHz": 2.26}, "H1": {"Vzz_1e21_V_per_m2": 2.96, "asymmetry": 0.08, "isotope": "2H", "quadrupole_coupling_size_MHz": 0.205, "highest_NQR_line_MHz": 0.158}, "H2": {"Vzz_1e21_V_per_m2": 2.91, "asymmetry": 0.1, "isotope": "2H", "quadrupole_coupling_size_MHz": 0.201, "highest_NQR_line_MHz": 0.156}, "H3": {"Vzz_1e21_V_per_m2": 2.86, "asymmetry": 0.09, "isotope": "2H", "quadrupole_coupling_size_MHz": 0.197, "highest_NQR_line_MHz": 0.152}, "H4": {"Vzz_1e21_V_per_m2": 2.63, "asymmetry": 0.16, "isotope": "2H", "quadrupole_coupling_size_MHz": 0.182, "highest_NQR_line_MHz": 0.143}, "H5": {"Vzz_1e21_V_per_m2": 2.95, "asymmetry": 0.09, "isotope": "2H", "quadrupole_coupling_size_MHz": 0.204, "highest_NQR_line_MHz": 0.158}, "H6": {"Vzz_1e21_V_per_m2": 3.57, "asymmetry": 0.14, "isotope": "2H", "quadrupole_coupling_size_MHz": 0.247, "highest_NQR_line_MHz": 0.194}, "H7": {"Vzz_1e21_V_per_m2": 3.0, "asymmetry": 0.09, "isotope": "2H", "quadrupole_coupling_size_MHz": 0.207, "highest_NQR_line_MHz": 0.16}, "H8": {"Vzz_1e21_V_per_m2": 2.86, "asymmetry": 0.11, "isotope": "2H", "quadrupole_coupling_size_MHz": 0.198, "highest_NQR_line_MHz": 0.154}}}, "structure": {"cell": {"a": 9.714, "b": 9.786, "c": 10.755, "alpha": 95.07, "beta": 104.51, "gamma": 102.31}, "sites": [["Mn", "2i", 0.1151, 0.2334, 0.4726], ["Mn", "2i", 0.3467, 0.7161, 0.1972], ["Mo", "2i", 0.426, 0.7348, 0.7127], ["C", "2i", 0.0124, 0.6205, 0.1955], ["C", "2i", 0.0314, 0.6821, 0.0109], ["C", "2i", 0.0591, 0.97, 0.2492], ["C", "2i", 0.0707, 0.9338, 0.3707], ["C", "2i", 0.127, 0.3986, 0.8819], ["C", "2i", 0.1604, 0.1203, 0.7321], ["C", "2i", 0.2095, 0.772, 0.6761], ["C", "2i", 0.2742, 0.5368, 0.633], ["C", "2i", 0.3569, 0.7321, 0.5064], ["C", "2i", 0.3766, 0.1667, 0.137], ["C", "2i", 0.3995, 0.2502, 0.3738], ["C", "2i", 0.3728, 0.7272, 0.8951], ["C", "2i", 0.4691, 0.9608, 0.7235], ["C", "2i", 0.4789, 0.4373, 0.2321], ["N", "2i", 0.068, 0.1228, 0.6188], ["N", "2i", 0.0873, 0.0645, 0.8131], ["N", "2i", 0.1123, 0.3591, 0.9979], ["N", "2i", 0.0886, 0.7808, 0.6478], ["N", "2i", 0.1107, 0.6707, 0.1275], ["N", "2i", 0.1877, 0.4324, 0.5824], ["N", "2i", 0.2663, 0.1096, 0.0619], ["N", "2i", 0.298, 0.2389, 0.4144], ["N", "2i", 0.3228, 0.7247, 0.394], ["N", "2i", 0.3531, 0.7264, -0.0027], ["N", "2i", 0.4258, 0.5308, 0.2061], ["N", "2i", 0.4964, 0.9162, 0.2616], ["H", "2i", 0.0486, 0.6027, 0.2946], ["H", "2i", 0.0743, 0.7174, 0.9329], ["H", "2i", 0.1406, 0.0146, 0.2026], ["H", "2i", 0.1383, 0.0601, 0.9086], ["H", "2i", 0.1679, 0.939, 0.4478], ["H", "2i", 0.196, 0.3595, 0.0758], ["H", "2i", 0.2326, 0.4368, 0.8661], ["H", "2i", 0.2783, 0.1551, 0.7569]], "relaxed_in": "r²SCAN+rVV10", "starting_structure": "a measured one from the Crystallography Open Database"}, "ground_state": {"method": "r²SCAN+rVV10", "program": "dft", "energy_above_hull_meV_per_atom": 297, "magnetic_order": "antiferromagnetic"}, "notes_on_the_results": {"notes": ["By Löwdin's projections, Mn1's d orbitals hold 5.21 electrons, and dxy + dx²−y² − (dxz + dyz)/2 − dz² is −0.02, with z along the axis of Vzz; Mn2's d orbitals hold 5.20 electrons, and dxy + dx²−y² − (dxz + dyz)/2 − dz² is +0.03, with z along the axis of Vzz. These counts move charge from anions to cations, so they compare only between sites with like neighbours, and to about 0.03 electron. A positive imbalance makes Vzz more positive, but uneven p orbitals, which aren't counted, often outweigh it.", "Where the asymmetry is near 1, Vzz's sign and axis say little.", "The remaining notes are on the crystal's structure and ground state.", "The crystal's relaxation moved far from the starting structure."]}, "run_times": {"this_property": ["r²SCAN+rVV10 single point with electric field gradients (74 atoms, 48 k-points, spin-polarised): 5.6 min on 16 vCPUs (AMD EPYC).", "r²SCAN+rVV10 single point (74 atoms, 48 k-points, spin-polarised): 5.9 min on 16 vCPUs (AMD EPYC).", "Together these used 3.0 vCPU-hours."]}}